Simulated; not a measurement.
{"formula": "LaRhIn", "space_group": "P-62m", "property": "relaxed structure and formation energy", "method": {"name": "r²SCAN", "program": "dft", "known_error": "On alloys and other crystals with few anions or none in our tests, it missed measured formation enthalpies by 0.05 eV per atom and volumes by 1.5% on average. Its competing phases and elements may have used one too. Put on one zero, their energies agreed within 0.13 meV per atom in nine of ten, but about one magnetic run in fifty ended in another state."}, "notes": ["A learned potential took the relaxation's first steps, and DFT finished it. No distortion of lower symmetry was looked for, except any that an order of spins or orbitals brings, so the crystal may be unstable against one.", "The hull is built from a list of measured and predicted phases of these elements, in the same method. Most of those were relaxed by a learned potential and then loosely by DFT, which in a few left the potential's cell as it was.", "In our tests the cohesive energies of 22 transition metals missed by 0.4 eV per atom on average, and a compound carries its elements' errors in proportion.", "The states at the Fermi level are averaged over about 0.1 eV.", "A label such as Rh1 counts that element's sites, in the structure's order.", "The formation energy is relative to double hcp La, fcc Rh and tetragonal In.", "A real form can lie above another if it is made at high pressure or temperature. DFT can also misrank two forms, as r²SCAN puts rutile above anatase, and hcp Co above bcc."], "structure": {"cell": {"a": 7.655, "c": 4.123}, "sites": [["La", "3f", 0.4144, 0, 0], ["Rh", "1a", 0, 0, 0], ["Rh", "2d", "1/3", "2/3", 0.5], ["In", "3g", 0.7556, 0, 0.5]], "relaxed_in": "r²SCAN", "before_relaxation": {"source": "a calculated one from the Materials Project", "space_group": "P-62m", "cell": {"a": 7.654, "c": 4.128}, "sites": [["La", "3f", 0.4135, 0, 0], ["Rh", "1a", 0, 0, 0], ["Rh", "2d", "1/3", "2/3", 0.5], ["In", "3g", 0.7553, 0, 0.5]]}}, "values": {"formation_energy_eV_per_atom": -0.809, "energy_above_hull_meV_per_atom": 14, "cohesive_energy_eV_per_atom": 4.73, "band_gap_eV": 0.0, "states_at_fermi_level_per_eV_per_atom": 0.77, "unenhanced_sommerfeld_coefficient_mJ_per_K2_per_mol_of_atoms": 1.81, "density_g_per_cm3": 8.49, "volume_Å3_per_atom": 23.25, "magnetic_order": "none", "dimensions_of_bonding": 3, "is_polar": false, "nearest_neighbours_Å": {"Rh–In": 2.78, "La–Rh": 3.09}, "neighbours": {"La": "5 Rh (4 at 3.09 and 1 at 3.17 Å), 6 In (2 at 3.33 and 4 at 3.45 Å) and 4 La at 3.99 Å", "Rh1": "6 In at 2.78 Å and 3 La at 3.17 Å", "Rh2": "3 In at 2.95 Å and 6 La at 3.09 Å", "In": "4 Rh (2 at 2.78 and 2 at 2.95 Å), 2 In at 3.24 Å and 6 La (2 at 3.33 and 4 at 3.45 Å)"}, "lowest_mixture_of_other_formulas": [{"formula": "LaRhIn2", "space_group": "Cmcm", "share_of_atoms": 0.667, "formation_energy_eV_per_atom": -0.772, "structure_is_from": "the Materials Project"}, {"formula": "LaRh", "space_group": "P6_3/mmc", "share_of_atoms": 0.333, "formation_energy_eV_per_atom": -0.812, "structure_is_from": "Alexandria"}], "energy_above_that_mixture_meV_per_atom": -24}, "notes_on_the_results": {"notes": ["The crystal lies 14 meV per atom above another structure of this formula, one built by analogy with a form of LuRhIn, in space group Pnma. That structure has a formation energy of −0.824 eV per atom and 23.0 Å³ per atom, and is listed with 12 atoms in its primitive cell. On its own mesh of k-points, that structure's gap is zero in r²SCAN.", "The relaxed crystal is itself among the listed phases, one from the Materials Project, and the Materials Project or the COD lists a sample in its space group.", "No lower state came from starting with parallel or opposed spins."]}, "run_times": {"relaxation_and_ground_state": ["r²SCAN single point, 10 runs (9 atoms): from 12 s (250 k-points, light settings) to 27 s (588 k-points) on 4 vCPUs (AMD EPYC), summing to 3.2 min.", "r²SCAN single point, 3 runs (18 atoms, spin-polarised, light settings): from 13 s (5×5×5 k-mesh) to 20 s (162 k-points) on 16 vCPUs (AMD EPYC), summing to 46 s.", "r²SCAN relaxation (9 atoms, 225 k-points, 5 steps): 27 s on 4 vCPUs (AMD EPYC).", "r²SCAN relaxation (9 atoms, 588 k-points, 5 steps): 15 s on 16 vCPUs (AMD EPYC).", "r²SCAN single point with band energies (9 atoms, 250 k-points, bands at 120 k-points): 13 s on 16 vCPUs (AMD EPYC).", "Together these used 34 vCPU-minutes."]}}